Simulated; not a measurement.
{"formula": "CaAu2Si2", "space_group": "I4/mmm", "property": "electron–phonon coupling and superconductivity", "method": {"name": "Harmonic phonons and their coupling to the electrons by linear response in r²SCAN, without spin–orbit coupling, and then the isotropic Eliashberg equations, with an assumed μ* of 0.13, the conventional value (arXiv:cond-mat/9604124), which we take at the phonons' root mean square energy", "program": "dft", "known_error": "In our tests on 39 superconductors it gave 0.3 to 5.5 times the measured transition temperature, and typically 1.3 times, on 20 its λ was typically 1.5 times the value inferred from experiment, and a few metals that hardly superconduct, or don't, got transitions of up to 12 K."}, "notes": ["The mesh of phonons stands for a supercell 12 Å wide. The electrons' smearing of 0.4 eV, with which the phonons were calculated, can hide a weak charge-density wave. For the sums over the Fermi surface, the phonons and their coupling were interpolated onto a much denser mesh.", "Spin–orbit coupling is left out, which may matter with Au.", "A transition temperature of zero means that none was found down to 0.1 K.", "Our own script gets the gap at 0 K, which is Δ and not 2Δ, from the isotropic transition by Mitrović's fit, the coherence length from that gap, and the penetration depth from λ and the plasma energy, as means over directions for a crystal without defects."], "caution": "Some of these results are doubtful; see the notes after them.", "structure": {"cell": {"a": 4.329, "c": 10.056}, "sites": [["Ca", "2a", 0, 0, 0], ["Au", "4d", 0, 0.5, 0.25], ["Si", "4e", 0, 0, 0.3851]], "relaxed_in": "r²SCAN", "starting_structure": "a calculated one from the Materials Project"}, "values": {"electron_phonon_coupling_lambda": 0.38, "lambda_by_the_element_that_moves": {"Ca": 0.03, "Au": 0.22, "Si": 0.12}, "three_lowest_branches_share_of_lambda_percent": 32, "most_strongly_coupled_share_of_the_zone_that_gives_half_of_lambda_percent": 45, "superconducting_temperature_K": 0.13, "superconducting_temperature_at_other_mu_star_K": {"0.10": 0.35, "0.16": 0}, "superconducting_temperature_anisotropic_K": 0.2, "superconducting_temperature_by_mcmillans_formula_K": 0.17, "superconducting_temperature_by_allen_and_dynes_formula_K": 0.17, "superconducting_gap_meV": 0.02, "london_penetration_depth_nm": 41, "coherence_length_nm": 7200, "sommerfeld_coefficient_with_phonon_enhancement_mJ_per_K2_per_mol_of_formula_units": 4.1, "states_of_both_spins_at_fermi_level_per_eV_per_atom": 0.25, "plasma_energy_eV": 5.7, "root_mean_square_fermi_speed_1e6_m_per_s": 0.97, "coupling_weighted_logarithmic_mean_phonon_energy_meV": 13, "coupling_weighted_root_mean_square_phonon_energy_meV": 21, "lambda_times_mean_square_phonon_energy_meV2": 170, "phonon_energy_below_which_half_of_lambda_lies_meV": 8.5, "highest_phonon_energy_meV": 56}, "ground_state": {"method": "r²SCAN", "program": "dft", "energy_above_hull_meV_per_atom": 0, "magnetic_order": "none"}, "notes_on_the_results": {"notes": ["The anisotropic transition temperature is from equations that let the gap vary over the Fermi surface, and follow the density of states away from the Fermi level. At a quarter of that temperature, the middle 90% of the states at the Fermi level have gaps of 0.018 to 0.037 meV, a spread of 71% of their mean. With a transition under 1 K, that spread is unsure, and isn't among the values.", "With an eighth of the points on the mesh for the Fermi surface, λ comes out 7% higher, and the transition 0.1 K higher. That is usually mostly the coarser mesh's own error, and no error bar. The full mesh's density of states is within 3% of the converged one. The phonons' own mesh wasn't refined. At q = (0.5, 0, 0.5) in the reciprocal axes of the cell that is given, where a distortion would double the primitive cell, the phonons are merely interpolated, so an instability there could be missed."]}, "run_times": {"this_property": ["r²SCAN single point, 2 runs (5 atoms): 6 s (128 k-points) and 8 s (972 k-points) on 4 vCPUs (AMD EPYC).", "r²SCAN relaxation (5 atoms, 400 k-points, 5 steps): 7 s on 4 vCPUs (AMD EPYC).", "r²SCAN DFPT electron–phonon coupling with its ground state, Boltzmann resistivity and Eliashberg equations (5 atoms, 432 k-points, 16-point q-mesh, 8,192-point fine k- and q-mesh): 33 min on 16 vCPUs (AMD EPYC).", "Together these used 8.9 vCPU-hours."]}}